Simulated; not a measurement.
{"formula": "U2N2Te", "space_group": "I4/mmm", "property": "magnetic ground state among collinear orders", "method": {"name": "r²SCAN", "program": "dft", "known_error": "On compounds of Ce, Yb and the actinides in our tests, it told rightly whether a magnet has a net moment or is an antiferromagnet in 29 of 41, and gave moments to 30 of 43 that have no magnetic order."}, "notes": ["The moments are spins alone, and a site's is that within a sphere whose radius is about 0.4 of its atom's shortest bond.", "The polarisation is averaged over about 0.1 eV.", "A partly filled 5f shell has several states in r²SCAN, and a calculation can end in one that is up to 0.1 eV per atom above the lowest, with another gap and another ranking of the magnetic orders. In our tests, r²SCAN's volumes for metals with moments on uranium ran from 4% too small to 7% too large. In our tests against measurement, r²SCAN bound U₂N₃ too strongly, by 0.12 to 0.15 eV per atom, though it had UN's formation energy right.", "The moments on uranium are the spins alone, without the orbital moment, which opposes the spin and is usually as large or larger. The real moments on uranium, and their order, may be quite different, and in many such metals they vanish.", "The fillings of the 5f orbitals in these states weren't compared, so some of the difference between them may not be a coupling of the spins.", "r²SCAN can give a metal moments that are too large, or that the real one lacks, and can choose the wrong order."], "caution": "Some of these results are doubtful; see the notes after them.", "values": {"magnetic_order": "ferromagnetic", "kind_of_order_is_decided_in_this_method": true, "net_moment_μB_per_formula_unit": 4.0, "magnetisation_T": 0.48, "site_moments_μB": {"U": 1.62, "N": -0.14, "Te": -0.06}, "spin_polarisation_at_fermi_level_percent": 100, "whole_band_gap_of_the_insulating_spin_eV": 2.0, "list_of_orders": [{"order": "parallel spins", "energy_meV_per_magnetic_atom": 0}, {"order": "spins opposed in none of the U–U pairs at 3.57 Å, none at 3.60 Å, all at 4.10 Å, all at 6.86 Å and all at 6.92 Å", "energy_meV_per_magnetic_atom": 24}, {"order": "spins opposed in half of the U–U pairs at 3.57 Å, none at 3.60 Å, none at 4.10 Å, all at 6.86 Å and none at 6.92 Å", "energy_meV_per_magnetic_atom": 66}, {"order": "spins opposed in half of the U–U pairs at 3.57 Å, half at 3.60 Å, none at 4.10 Å, all at 6.86 Å and all at 6.92 Å", "energy_meV_per_magnetic_atom": 112}]}, "structure": {"cell": {"a": 3.917, "c": 12.753}, "sites": [["U", "4e", 0, 0, 0.3394], ["N", "4d", 0, 0.5, 0.25], ["Te", "2a", 0, 0, 0]], "relaxed_in": "r²SCAN", "starting_structure": "a measured one from the Crystallography Open Database"}, "ground_state": {"method": "r²SCAN", "program": "dft", "energy_above_hull_meV_per_atom": null}, "notes_on_the_results": {"notes": ["By their coarse meshes of k-points, the list's energies can be several meV off.", "The pairs that Te bridges at over 140° are U–Te–U at 6.89 Å (180°).", "This is the lowest state found from 12 collinear starts. The list's distances and energies, per U, are from rougher runs with fewer k-points, on the structure relaxed from parallel spins. With the two compared states relaxed and with the full k-points, the best other state lies 22 meV per U higher. The list leaves out further states, from +126 up.", "An order of the f orbitals strains the crystal by up to 0.6% and shifts atoms by up to 0.01 Å, which is averaged out in the structure that is given.", "It is a half-metal, with its gap in the minority spin. Spin–orbit coupling, which is left out, splits the 5f bands of uranium, and DFT can miss strong correlation in them, so the real states at the Fermi level may be quite different.", "The f electrons can settle in several states here, and a plain start needn't reach the lowest. So after a first relaxation and search of the magnetic orders, the DFT code searched for it, on coarse settings and with no symmetry imposed. The r²SCAN structure and order were then found again, starting from that search's orbitals, which may have less symmetry than the structure that is given. A lower state may still exist, as in a larger cell. The starts and orders that this record tells of are the second search's. Each search of the orbitals was also tried with a negligible U, of 10⁻⁶ eV, which can change where it ends. The crystal isn't compared with competing phases, since their orbitals weren't searched in that way. The ground state wasn't run with spin–orbit coupling, since such a run can't be started from chosen orbitals here."]}}